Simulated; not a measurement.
{"formula": "Tl2CrPaSe4", "space_group": "P2/m", "property": "band gap", "method": {"name": "HSE06, without phonons or spin–orbit coupling", "program": "dft", "known_error": "We have no test on such magnets, and in our tests on four magnetic dioxides of actinides HSE06 missed the measured gap by 0.3 eV on average."}, "notes": ["The least direct gap is taken within one spin.", "Spin–orbit coupling, which is left out, may narrow or close this gap.", "In our tests on 202 insulators with thallium, it took 0.15 eV off the gap in the median, and up to 1.0.", "HSE06's band edges were sought on its k-mesh, at points where the ground state's bands lie at or near their edges, and where its own levels pointed to a narrower gap. So a place that symmetry doesn't fix is usually taken from those bands, and is only rough.", "HSE06 can open a false gap in a magnetic chalcogenide, pnictide or intermetallic compound of V, Cr, Fe, Co or Ni that is really a metal, or make a real gap far too wide: in one of our tests three times the measured one.", "HSE06 with spin–orbit coupling isn't set up here for magnets.", "Coordinates of k are in the reciprocal axes of the conventional cell.", "The remaining notes are on the crystal's structure and ground state.", "Few compounds of Pa have been made, so a missing competing phase is likelier than usual.", "A partly filled 5f shell has several states in r²SCAN, and a calculation can end in one that is up to 0.1 eV per atom above the lowest, with another gap and another ranking of the magnetic orders.", "r²SCAN puts the filled 5f levels of protactinium too high and the empty ones too low, which can close a gap, and then makes its magnetic order unreliable.", "Without a U, r²SCAN+rVV10 can turn an insulating sulfide or selenide with moments into a metal, as r²SCAN did GaV₄S₈ in our tests, though most such metals had no gap in HSE06 either.", "r²SCAN+rVV10 can give a metal moments that are too large, or that the real one lacks, and can choose the wrong order.", "r²SCAN puts the magnetic metals Cr, Fe and Co too low in energy beside many of their compounds, so this crystal's energy above the hull may be too high."], "caution": "The crystal's structure or ground state is in some doubt; see the notes after the results.", "structure": {"cell": {"a": 6.81, "b": 3.985, "c": 8.242, "beta": 107}, "sites": [["Tl", "1a", 0, 0, 0], ["Tl", "1e", 0.5, 0.5, 0], ["Cr", "1f", 0, 0.5, 0.5], ["Pa", "1g", 0.5, 0, 0.5], ["Se", "2m", 0.2135, 0, 0.6882], ["Se", "2n", 0.2601, 0.5, 0.2891]], "relaxed_in": "r²SCAN+rVV10", "starting_structure": "a calculated one from the Alexandria database"}, "values": {"band_gap_eV": 0.15, "gap_type": "indirect", "valence_top_at": "zone-boundary point k = (0.5, 0, 0)", "conduction_bottom_at": "near k = (0.22, 0.5, 0.38)", "least_direct_gap_eV": 0.42, "least_direct_gap_at": "Γ", "band_gap_with_spin_orbit_eV": null}, "ground_state": {"method": "r²SCAN+rVV10", "program": "dft", "energy_above_hull_meV_per_atom": 43, "band_gap_eV": 0.0, "band_gap_with_spin_orbit_eV": 0.0, "magnetic_order": "ferromagnetic"}, "notes_on_the_results": {"notes": ["Both edges belong to the majority spin.", "The remaining notes are on the crystal's structure and ground state.", "The ground state's moments on protactinium are the spins alone, without the orbital moments that spin–orbit coupling brings. The real moments on protactinium, and their order, may be quite different, or they may vanish."]}, "run_times": {"this_property": ["HSE06 single point with band energies, 3 runs (8 atoms, 72 k-points, spin-polarised): from 10 min to 17 min (both of those: bands at 11 k-points) on 16 vCPUs, summing to 40 min.", "PBEsol+U single point, 2 runs (8 atoms, 12 k-points, spin-polarised): 4 to 34 s each on 4 vCPUs (AMD EPYC).", "PBEsol+U search for the lowest filling of the orbitals (8 atoms, 12 k-points, spin-polarised, light settings): 36 s on 4 vCPUs (AMD EPYC).", "Together these used 11 vCPU-hours."]}}